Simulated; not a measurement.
{"formula": "BaTaRuAs2", "space_group": "I-4m2", "property": "Bader charges", "method": {"name": "r²SCAN, with Bader's analysis of the density", "program": "our DFT code", "known_error": "In our tests on over 100 crystals, our DFT code's and VASP's mean charges of an element differed by 0.01 e in the median, and by about 0.3 e at most, in perchlorates, where our DFT code's match a calculation with all the electrons."}, "notes": ["A Bader charge is not an oxidation state: in a salt it's usually smaller, and in an alloy it also counts how the atoms share the space.", "Our own script averages the atoms' charges, and gives any maximum of the density on a bond between two like atoms of a non-metal or metalloid to those atoms.", "Electrons between the atoms, as in an electride, count as an atom's unless the density has a maximum there.", "The values leave out spin–orbit coupling."], "structure": {"cell": {"a": 3.974, "c": 14.176}, "sites": [["Ba", "2a", 0, 0, 0], ["Ta", "2c", 0, 0.5, 0.25], ["Ru", "2d", 0, 0.5, 0.75], ["As", "4e", 0, 0, 0.3648]], "relaxed_in": "r²SCAN", "starting_structure": "a calculated one from the Alexandria database"}, "values": {"mean_charges_e": {"Ba": 1.32, "Ta": 1.36, "Ru": -0.49, "As": -1.1}, "mean_basin_volumes_Å3": {"Ba": 26.1, "Ta": 15.2, "Ru": 20.0, "As": 25.3}}, "ground_state": {"method": "r²SCAN", "program": "our DFT code", "energy_above_hull_meV_per_atom": 69, "magnetic_order": "none"}, "run_times": {"this_property": ["Our DFT code, r²SCAN single point with Bader charges (5 atoms, 800 k-points): 18 s on 4 vCPUs (AMD EPYC)."]}}